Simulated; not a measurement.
{"formula": "Ba2YAlSe5", "space_group": "P-1", "property": "spin–orbit splittings at the band edges", "method": {"name": "r²SCAN with spin–orbit coupling", "program": "dft", "known_error": "In our tests on 11 semiconductors with no atom heavier than tellurium, r²SCAN's split-off energies were typically 5% under the measured ones (in Carrier and Wei, arXiv:cond-mat/0403409), while its gaps are usually too narrow, and its spin splittings have had only one test against measurement (Sakano et al., arXiv:1205.3005)."}, "notes": ["The bands, and so the gap, were made self-consistent with spin–orbit coupling, with no atom moved.", "The crystal has an inversion, which with time reversal keeps every level twofold, so no band's spins are split.", "Coordinates of k are in the reciprocal axes of the conventional cell.", "The remaining notes are on the crystal's structure and ground state.", "The gap in r²SCAN+rVV10 is typically 20 to 30% too narrow, by our tests."], "caution": "Some of these results are doubtful; see the notes after them.", "values": {"r²SCAN_gap_without_the_coupling_eV": 2.11, "r²SCAN_gap_with_the_coupling_eV": 2.02, "valence_top_at": "Γ", "conduction_bottom_at": "zone-boundary point k = (0.5, 0, −0.5)", "valence_spin_splitting_meV": 0, "valence_spin_splitting_coefficient_α_eV_Å": 0, "conduction_spin_splitting_meV": 0, "conduction_spin_splitting_coefficient_α_eV_Å": 0}, "structure": {"cell": {"a": 7.293, "b": 8.683, "c": 9.424, "alpha": 103.57, "beta": 102.9, "gamma": 107.46}, "sites": [["Ba", "2i", 0.1308, 0.4759, 0.2893], ["Ba", "2i", 0.1627, 0.991, 0.2951], ["Y", "2i", 0.4977, 0.2295, 0.998], ["Al", "2i", 0.3044, 0.3717, 0.6899], ["Se", "2i", 0.008, 0.7582, 0.5057], ["Se", "2i", 0.2037, 0.9108, 0.9453], ["Se", "2i", 0.2117, 0.4076, 0.9252], ["Se", "2i", 0.4815, 0.6499, 0.6876], ["Se", "2i", 0.488, 0.1866, 0.6852]], "relaxed_in": "r²SCAN+rVV10", "starting_structure": "a guess, made by putting other elements into another crystal's structure, and relaxing or resizing it with learned potentials"}, "ground_state": {"method": "r²SCAN+rVV10", "program": "dft", "energy_above_hull_meV_per_atom": 0, "magnetic_order": "none"}, "notes_on_the_results": {"notes": ["Without the coupling, the valence edge at Γ has three levels within 340 meV. With it, the second pair of levels there lies 187 meV lower than the first, and the third 453 meV lower. The closest fit to one threefold level has a split-off energy of 253 meV. That doesn't count as a value, since levels so far apart may be unrelated, and fit by chance.", "Without the coupling, the conduction edge isn't a threefold level that lies clear of the other bands, so it gets no split-off energy."]}, "run_times": {"this_property": ["r²SCAN single point (18 atoms, 24 k-points): 19 s on 4 vCPUs (AMD EPYC).", "r²SCAN single point (18 atoms, 80 k-points): 17 s on 16 vCPUs (AMD EPYC).", "r²SCAN single point with band energies, 3 runs (18 atoms, 24 k-points): from 10 s (bands at 14 k-points) to 22 s (bands at 93 k-points) on 16 vCPUs (AMD EPYC), summing to 44 s.", "r²SCAN+SOC single point with band energies (18 atoms, 24 k-points, with a search for the band edges over many further k-points): 35 s on 16 vCPUs (AMD EPYC).", "Together these used 27 vCPU-minutes."]}}